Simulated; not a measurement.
{"material": "amorphous Ge₂₀As₁₉Se₃₇S₂₄", "nominal_atomic_percent": {"As": 19.0, "Ge": 20.0, "S": 24.0, "Se": 37.0}, "how_its_cells_were_made": "A learned potential (a NEP) cooled 6 melts of about 100 atoms (starting temperature 1200 K) at 0.7 K/ps, under 0.3 GPa, and another, PET-MAD, annealed them. VASP, in r²SCAN+rVV10 without spin, then relaxed each glass's atoms and volume at 0 K. The melts were cooled under a load, which was chosen to bring six trial glasses near their measured densities. So fast a quench leaves more disorder than a real glass has, and the composition may really crystallise or unmix.", "cell": "Number 4 of 6. One cell's values scatter about the glass's.", "atoms_in_the_cell": {"As": 20, "Ge": 21, "S": 25, "Se": 38}, "structure": {"method": "A learned potential's quench, last relaxed in r²SCAN+rVV10 by our DFT code.", "cubic_cell_side_angstrom": 14.481, "positions_angstrom": {"As": [[0.84, 9.95, 13.23], [1.87, 13.67, 1.99], [3.51, 11.81, 7.6], [14.46, 11.63, 11.51], [10.77, 6.11, 7.65], [2.05, 9.53, 4.34], [12.37, 2.34, 4.07], [4.81, 11.92, 9.76], [10.57, 1.54, 11.35], [13.58, 1.25, 7.71], [11.65, 11.38, 7.06], [10.19, 8.89, 4.77], [4.53, 4.14, 10.65], [5.35, 11.33, 6.06], [1.61, 5.4, 9.64], [11.3, 10.06, 10.76], [3.2, 10.07, 12.44], [9.41, 11.46, 9.72], [5.7, 1.88, 4.56], [13.81, 4.34, 9.42]], "Ge": [[6.0, 8.31, 12.63], [9.07, 0.71, 4.62], [5.03, 1.53, 12.2], [2.75, 13.45, 12.52], [7.45, 5.87, 10.02], [4.6, 6.33, 3.87], [8.29, 10.13, 14.47], [3.49, 3.72, 2.56], [2.25, 0.34, 5.7], [11.05, 3.61, 13.62], [0.63, 10.47, 1.2], [4.53, 8.49, 7.12], [0.76, 1.36, 2.55], [9.18, 11.73, 2.88], [13.52, 5.67, 0.28], [9.27, 6.95, 13.22], [0.36, 7.55, 12.76], [9.17, 3.48, 6.83], [6.66, 5.83, 6.68], [7.55, 14.2, 10.77], [13.62, 7.74, 3.35]], "S": [[6.34, 9.74, 7.29], [3.52, 4.47, 4.67], [9.23, 12.88, 11.47], [6.3, 14.24, 12.62], [4.06, 8.52, 13.79], [9.79, 10.14, 6.62], [10.67, 12.84, 8.43], [13.15, 3.52, 14.34], [0.51, 13.48, 12.66], [13.03, 1.08, 2.29], [10.03, 5.31, 0.15], [6.94, 3.66, 7.08], [10.16, 4.18, 8.68], [10.83, 10.24, 3.08], [3.04, 13.25, 10.33], [2.33, 4.17, 11.34], [7.01, 0.06, 4.09], [7.08, 10.28, 12.57], [13.46, 9.01, 1.51], [3.72, 11.87, 13.74], [4.68, 1.92, 10.05], [9.32, 1.25, 6.77], [7.96, 7.02, 7.98], [11.04, 3.77, 11.44], [12.73, 6.89, 13.02]], "Se": [[12.5, 8.33, 5.36], [1.3, 7.24, 4.16], [0.96, 14.2, 7.62], [1.26, 2.2, 4.68], [1.49, 3.3, 1.34], [4.38, 1.01, 6.48], [6.97, 6.33, 4.41], [12.23, 11.84, 12.18], [7.19, 9.06, 1.85], [1.32, 6.29, 0.02], [3.1, 1.07, 13.49], [2.62, 9.6, 7.97], [9.45, 7.1, 10.91], [4.39, 6.15, 7.42], [4.57, 5.57, 1.57], [7.03, 10.89, 3.38], [10.17, 1.43, 13.76], [4.52, 1.57, 2.49], [14.22, 12.52, 1.91], [2.76, 9.97, 2.07], [10.03, 2.38, 3.24], [9.06, 12.3, 0.57], [8.37, 1.89, 10.36], [12.7, 0.47, 5.59], [13.04, 6.39, 8.52], [2.67, 13.04, 4.16], [10.33, 13.21, 4.31], [6.44, 13.46, 8.82], [10.42, 4.93, 5.45], [5.49, 7.53, 10.53], [12.63, 5.8, 2.48], [0.02, 3.42, 7.28], [10.29, 8.93, 14.07], [7.07, 6.79, 14.09], [1.24, 7.63, 10.59], [12.68, 10.0, 8.81], [4.4, 8.93, 4.66], [5.6, 3.74, 12.8]]}}, "density": {"method": "The volume that VASP's r²SCAN+rVV10 gave after the learned potential's quench.", "known_error": "It was about 4% under the measured density in 32 chalcogenide glasses and films.", "g_per_cm3": 3.73}, "thermal_conductivity": {"method": "Calculated by the harmonic theory of Allen and Feldman, in r²SCAN+rVV10 without spin, by our plane-wave PAW DFT code. That relaxed the cell's atoms again at its volume, to 0.003 eV/Å, and found its force constants by perturbation theory, at 300 eV and Γ. They were interpolated to 4×4×4 wavevectors, with the long-ranged forces of the Born charges. A mode's diffusivity sums its couplings to the others by the heat flux, and we gave that sum's delta function a Gaussian's standard deviation of 0.47 meV, which is four spacings of the lower half of the modes. The modes have Bose–Einstein statistics, and the structure is frozen at every temperature. Anharmonicity, the long free paths of sound waves, any electrons' heat and a film's interfaces are left out.", "known_error": "It usually reads low, and it failed its check on changes. For about 35 chalcogenide glasses and films at room temperature, it gave a median of about 0.75 of the measured value, and 0.6 to 1.15 for eight in ten. Most bulk selenides read about 0.7, as did Ge₂Sb₂Te₅, the best-measured film, while one laboratory's films and two Te-rich glasses mostly read high. It followed the changes among bulk Ge–Ga–Se glasses, but among like tellurides it did worse than assuming none. Other temperatures are unchecked, and many such glasses soften or crystallise below 600 K.", "at_300_k_w_per_m_k": 0.168, "along_x_y_and_z_at_300_k_w_per_m_k": [0.195, 0.172, 0.139], "by_temperature_w_per_m_k": {"100 K": 0.148, "150 K": 0.159, "200 K": 0.164, "250 K": 0.167, "300 K": 0.168, "400 K": 0.17, "500 K": 0.171, "600 K": 0.171}}, "dielectric_response": {"method": "Perturbation theory in r²SCAN+rVV10 by our DFT code, on one shifted k-point, with the ions' part from the harmonic modes at Γ. One soft mode can dominate that part in a cell.", "known_error": "These weren't checked against measurements, and defect levels in a quenched cell's gap can inflate them. In 99 chalcogenide cells the electronic constant was a median 6% above that of a method in VASP, and the static one 9%.", "electronic_dielectric_constant": 6.47, "static_dielectric_constant": 10.3, "mean_born_charges_e": {"As": 1.25, "Ge": 2.55, "S": -1.45, "Se": -1.11}}, "run_times": ["r²SCAN+rVV10 relaxation, perturbation theory with a field and Allen–Feldman sums in our DFT code (104 atoms): 847 s on 16 vCPUs (AMD EPYC)."]}